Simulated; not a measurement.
{"film": "amorphous sp²-bonded BN", "gas": "Ne", "method": "Plane-wave PAW DFT in VASP 6.6.1, at Γ, in fixed periodic cells with one neutral molecule or atom of the gas. The learned potential PET-MAD-S 1.6, with D3, proposed the sites and paths, and chose the optimiser's steps. Any structure here was then relaxed on r²SCAN+rVV10's own forces, with a cutoff of 400 eV and VASP's standard PAW datasets for most non-metals. Those settings also gave the vibrations, and leave multiple bonds such as N₂'s about 1% too long. Energies are single points at those structures, with more accurate datasets and a cutoff of 600 eV, in r²SCAN+rVV10, rev-vdW-DF2, PBE0-D3(BJ) and r²SCAN. The last lacks long-range dispersion, and any of them may prefer another site or path than the first's. Spin is assumed to be absent. Energies have no zero-point or thermal term, unless they say so.", "cells": "The film is modelled by 5 periodic cells, with no surface, which were chosen from 12 for a low energy and a wide gap. Each was built from chosen groups, with no dangling bond, by Wooten, Winer and Weaire's bond switching on our own rough springs, at a chosen 2.1 g/cm³, so its chemistry is assumed, and a deposited film has more defects. The learned potential PET-MAD-S 1.6 then relaxed each, with or without a brief anneal, and kept whichever of 20 or more local disturbances lowered it, and r²SCAN+rVV10 relaxed it to zero stress. This case tried 5 of them, with their atoms relaxed again in VASP.", "check_against_measurements": "This case has no verdict of its own. r²SCAN+rVV10's medians, with zero-point energy, were compared with measurements by marks that were set beforehand. For He, Ne, H₂, O₂, Ar and N₂ in plain, melt-quenched amorphous SiO₂ they're 0.07 eV from silica glass's heats of solution on average, and five bind too strongly. That passes the mark of 0.1 eV, but is 64% of their mean size, so it shows little more than that they're small. SiO₂ of ordinary density that was built by bond switching does the same.", "known_errors": "These are in r²SCAN+rVV10, with percentages of the values' mean size. A case's cells scatter by 0.12 eV (33%) on average, as a standard deviation, so a median of five is itself rough. In cells of 22 films, nearly all of light elements, eight k-points, relaxing at the final settings, or single points in a second code (our DFT code) each moved the value by at most 0.006 eV (under 2%) on average, as did eight copies of the cell with one molecule, in the learned potential. A harder search from another seed found a site more than 0.05 eV lower in 1 of 30 cells, by 0.38 eV (57% of that one).", "film_alone": {"atoms_in_a_cell": {"B": 66, "N": 66}, "density_g_per_cm3": 2.12, "median_gap_at_Γ_eV": {"r²SCAN+rVV10": 2.46, "rev-vdW-DF2": 1.95, "PBE0-D3(BJ)": 4.1, "r²SCAN": 2.49}}, "definitions": "A cell's energy of solution is that of moving one molecule or atom from the vacuum to the lowest site found in that cell, and is negative where it binds. The gas has to stay whole, with no new covalent bond, though it may bind to a metal's ion, and H₂O, NH₃, HF and H₂ to any cation. The potential relaxed it from dozens of starts in each cell, and r²SCAN+rVV10 from the lowest few of those. A real film also has rare sites that cells so small lack, which could hold the first of a gas more tightly. The gas's vibrations are harmonic, with the film held. One whose force constant is negative or under 0.05 eV/Å² is listed as soft, and is raised to that wherever it's used. The film's strain energy is that of its atoms as they stand, with the gas taken away, minus the relaxed film's. Two of the film's atoms count as bonded up to 0.33 Å beyond their covalent radii's sum, but not a metal to a metal, Si or Ge, nor two cations that only share an edge. A bond is listed as broken or made only if their distance also changes by more than 0.5 Å.", "cells_with_a_value": 5, "median_energy_of_solution_eV": {"r²SCAN+rVV10": -0.18, "rev-vdW-DF2": -0.13, "PBE0-D3(BJ)": -0.09, "r²SCAN": -0.07}, "methods_with_dispersion_agree": {"on_the_sign": true, "spread_eV": 0.09, "as_a_percent_of_r²SCAN+rVV10's": 50}, "r²SCAN+rVV10's_median_with_the_gas's_zero-point_energy_eV": -0.17, "by_cell": {"cell 1": {"energy_above_the_free_gas_eV": {"r²SCAN+rVV10": -0.18, "rev-vdW-DF2": -0.13, "PBE0-D3(BJ)": -0.09, "r²SCAN": -0.07}, "r²SCAN+rVV10": {"zero-point_energy_above_the_free_gas's_eV": 0.01, "gas's_wavenumbers_per_cm": [30, 50, 90], "nearest_contacts_Å": "Ne···B 3.03, Ne···N 3.25, Ne···N 3.30, Ne···N 3.31, Ne···B 3.31, Ne···B 3.34", "gas's_Bader_charge": -0.02, "from_its_centre_to_the_untouched_film's_nearest_atom_Å": 3.02, "film's_largest_move_Å": "N 0.01", "film's_strain_energy_eV": 0.0, "film's_bonds_changed": "none", "film's_atoms_within_4_Å_of_that_centre": "B -2.22 0.44 2.01; N 1.85 1.11 -2.42; N -1.19 0.88 2.95; N 1.84 -1.45 -2.34; B 2.81 1.12 -1.35; B 2.81 -1.29 -1.27; N -2.77 1.48 1.18; N -3.36 -0.19 -0.40; B -3.11 -1.26 0.55; N -0.79 2.93 1.54; N -2.68 -0.95 1.91; N -2.24 -1.61 -2.05; N 0.65 3.44 -0.40; B -3.33 1.20 -0.10; N 2.89 -2.09 -0.06; B -3.13 -0.52 -1.76; B -2.12 2.74 1.09; B -0.79 2.30 2.84; B 2.02 -0.19 -3.15; N -0.29 2.63 -2.67; B 0.91 -2.55 -2.62; B -0.51 -0.10 3.76; N 3.05 2.23 -0.47; N 3.66 -0.07 -1.24; B 1.06 2.11 -3.14; B 2.12 3.33 -0.24; B -1.57 -1.58 -3.31"}}, "cell 2": {"energy_above_the_free_gas_eV": {"r²SCAN+rVV10": -0.14, "rev-vdW-DF2": -0.05, "PBE0-D3(BJ)": -0.01, "r²SCAN": 0.0}, "r²SCAN+rVV10": {"zero-point_energy_above_the_free_gas's_eV": 0.02, "gas's_wavenumbers_per_cm": [60, 90, 120], "nearest_contacts_Å": "Ne···N 2.90, Ne···B 2.92, Ne···N 2.96, Ne···B 3.00, Ne···N 3.02, Ne···N 3.03", "gas's_Bader_charge": -0.03, "from_its_centre_to_the_untouched_film's_nearest_atom_Å": 2.86, "film's_largest_move_Å": "N 0.04", "film's_strain_energy_eV": 0.0, "film's_bonds_changed": "none", "film's_atoms_within_4_Å_of_that_centre": "N 0.61 -1.05 -2.63; B 1.63 1.70 1.72; N -0.58 -2.38 1.67; B -1.82 1.22 2.04; N -1.49 2.32 1.24; N 0.94 2.73 0.92; B -0.07 0.16 -3.04; N 1.31 -2.82 0.03; N -1.48 0.25 -2.86; N -2.85 0.23 1.57; B 2.04 -0.99 -2.34; N 2.87 1.24 1.10; B 3.35 0.03 0.60; B 0.50 -3.19 1.16; B -0.25 -2.24 -2.61; B 1.46 3.13 -0.44; N 1.29 1.11 3.05; B 0.07 0.40 3.48; B -0.84 -1.73 2.94; B -0.33 3.17 1.56; B -2.76 -1.17 1.91; N 3.12 -1.31 1.17; B 1.46 -3.00 -1.36; B -2.30 -0.91 -2.66; B 2.64 -2.50 0.60; N 2.77 0.22 -2.59; N -1.79 3.16 -1.16; N -1.20 1.17 3.43; B -1.78 -3.16 1.26; B -2.16 3.17 0.24; N 0.67 1.26 -3.63; N 0.17 -1.03 3.78; N 2.66 -2.24 -1.88; N -2.97 -2.39 1.07"}}, "cell 3": {"energy_above_the_free_gas_eV": {"r²SCAN+rVV10": -0.19, "rev-vdW-DF2": -0.13, "PBE0-D3(BJ)": -0.09, "r²SCAN": -0.07}, "r²SCAN+rVV10": {"zero-point_energy_above_the_free_gas's_eV": 0.01, "gas's_wavenumbers_per_cm": [40, 60, 90], "nearest_contacts_Å": "Ne···B 3.07, Ne···B 3.07, Ne···B 3.20, Ne···N 3.23, Ne···N 3.26, Ne···N 3.26", "gas's_Bader_charge": -0.02, "from_its_centre_to_the_untouched_film's_nearest_atom_Å": 3.01, "film's_largest_move_Å": "B 1.51", "film's_strain_energy_eV": 0.0, "film's_bonds_changed": {"broken": {"B–N": 2}, "made": {"B–N": 4}}, "film's_atoms_within_4_Å_of_that_centre": "B 0.53 -2.89 -0.91; B 1.13 1.81 2.21; B -0.86 0.39 3.06; N 0.10 -3.20 0.46; N -1.36 2.88 -0.71; N 0.73 2.88 1.35; N -0.83 -1.08 3.01; N 1.90 -2.52 -1.09; B 1.29 2.07 -2.33; N -2.82 -0.97 1.59; B -1.85 -1.78 2.28; N -0.07 2.12 -2.74; N 1.77 2.77 -1.10; N -0.46 -2.89 -1.95; N 0.30 1.22 3.30; B 1.79 3.04 0.32; B -2.97 0.39 1.99; N -2.06 1.14 2.73; B 1.03 -3.08 1.56; N 2.58 1.44 2.20; B -0.71 3.11 -1.84; B -2.15 2.98 0.35; B -1.27 -3.43 0.76; B -1.84 -2.97 -1.57; B 2.85 -2.75 0.01; N 2.44 -2.83 1.36"}}, "cell 4": {"energy_above_the_free_gas_eV": {"r²SCAN+rVV10": -0.18, "rev-vdW-DF2": -0.15, "PBE0-D3(BJ)": -0.11, "r²SCAN": -0.08}, "r²SCAN+rVV10": {"zero-point_energy_above_the_free_gas's_eV": 0.01, "gas's_wavenumbers_per_cm": ["soft", 40, 50], "nearest_contacts_Å": "Ne···B 3.11, Ne···B 3.32, Ne···N 3.41, Ne···B 3.45, Ne···N 3.45, Ne···B 3.45", "gas's_Bader_charge": -0.02, "from_its_centre_to_the_untouched_film's_nearest_atom_Å": 3.11, "film's_largest_move_Å": "N 0.00", "film's_strain_energy_eV": 0.0, "film's_bonds_changed": "none", "film's_atoms_within_4_Å_of_that_centre": "B -1.87 1.82 1.69; B -2.78 1.59 -0.87; N -2.84 1.80 0.61; B -0.75 0.37 3.34; N 0.30 2.56 -2.29; B 1.58 2.63 -1.58; N -1.97 0.79 2.74; B 0.09 -2.51 -2.40; N 0.73 -3.16 -1.28; B -0.89 3.07 -1.57; N 3.10 -0.45 -1.77; N 0.30 1.36 3.35; B 3.32 -1.42 -0.69; N -3.39 0.39 -1.42; N 1.63 3.41 -0.38; N -2.20 2.48 -1.85; N -1.07 2.98 2.09; B -3.14 -0.92 -1.96; N -1.31 -2.59 -2.54; N -3.14 -2.04 -0.98; B -2.10 -2.99 -1.33; N 0.92 -1.75 -3.38"}}, "cell 5": {"energy_above_the_free_gas_eV": {"r²SCAN+rVV10": -0.17, "rev-vdW-DF2": -0.09, "PBE0-D3(BJ)": -0.05, "r²SCAN": -0.05}, "r²SCAN+rVV10": {"zero-point_energy_above_the_free_gas's_eV": 0.01, "gas's_wavenumbers_per_cm": [50, 80, 110], "nearest_contacts_Å": "Ne···B 2.93, Ne···N 3.02, Ne···N 3.05, Ne···B 3.08, Ne···B 3.11, Ne···N 3.11", "gas's_Bader_charge": -0.03, "from_its_centre_to_the_untouched_film's_nearest_atom_Å": 2.9, "film's_largest_move_Å": "B 1.43", "film's_strain_energy_eV": 0.0, "film's_bonds_changed": {"broken": {"B–N": 3}, "made": {"B–N": 2}}, "film's_atoms_within_4_Å_of_that_centre": "B 0.40 0.87 -2.77; N -2.71 -0.09 1.32; N 2.72 0.76 1.16; B -3.07 0.22 -0.06; B -2.01 1.12 -2.09; N -2.64 1.44 -0.79; B 3.15 0.06 -0.05; N 1.98 -1.56 1.94; N -0.79 1.69 -2.58; B 1.08 -1.47 -2.63; B 2.30 -2.14 0.64; N 0.41 -2.56 -1.94; B 2.40 1.79 -1.39; N 3.10 -1.36 -0.24; N 0.29 -0.47 -3.39; N 1.64 1.63 -2.60; B 2.65 -0.25 2.25; B -2.66 -1.45 1.75; B 2.67 2.25 0.97; B -2.64 0.95 2.31; N 2.34 2.80 -0.35; B 0.76 -3.49 -0.84; N 3.43 0.82 -1.22; N -1.79 -1.81 2.87; B -0.93 -2.88 2.39; N -3.67 -0.81 -0.92; N 1.91 -3.48 0.12"}}}, "notes_on_the_results": {"doubts": ["At cell 3's lowest site, the film has settled 1.34 eV below its first form, even with the gas taken out, so that energy counts from the settled film.", "At cell 5's lowest site, the film has settled 1.78 eV below its first form, even with the gas taken out, so that energy counts from the settled film."]}, "run_times": ["r²SCAN+rVV10 relaxation and vibrations of the free gas, in VASP (1 atoms): 50 s on 16 vCPUs (AMD EPYC).", "single points in r²SCAN+rVV10, then rev-vdW-DF2, then r²SCAN, then PBE0-D3(BJ), in VASP, 18 runs (1 to 133 atoms): 209 to 1,982 s each on 16 vCPUs (AMD EPYC, Intel Xeon).", "r²SCAN+rVV10 relaxation of the film alone, in VASP, 11 runs (132 atoms): 124 to 519 s each on 16 vCPUs (AMD EPYC, Intel Xeon).", "the search for sites and paths with the learned potential PET-MAD-S 1.6, 5 runs (133 atoms): 1,073 to 2,348 s each on 16 vCPUs (AMD EPYC).", "r²SCAN+rVV10 relaxation of the gas at a site, in VASP, 20 runs (133 atoms): 99 to 1,402 s each on 16 vCPUs (AMD EPYC, Intel Xeon).", "r²SCAN+rVV10 search for the saddle at a top, in VASP, 9 runs (133 atoms): 378 to 1,343 s each on 16 vCPUs (AMD EPYC, Intel Xeon).", "r²SCAN+rVV10 relaxations from both sides of the highest top, in VASP, 5 runs (133 atoms): 965 to 1,847 s each on 16 vCPUs (AMD EPYC, Intel Xeon).", "single points in r²SCAN+rVV10, in VASP, 10 runs (132 atoms): 173 to 237 s each on 16 vCPUs (AMD EPYC, Intel Xeon).", "r²SCAN+rVV10 vibrations of the gas in the held film, in VASP, 10 runs (133 atoms): 331 to 703 s each on 16 vCPUs (AMD EPYC, Intel Xeon)."]}